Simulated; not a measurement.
{"formula": "ReF6", "space_group": "Pnma", "property": "electric field gradients and quadrupole couplings", "method": {"name": "r²SCAN+rVV10", "program": "dft", "known_error": "In our tests on 74 crystals, none a known magnet or with a U, 83 quadrupole couplings lay typically 10% from the measured ones, but small ones can be far off, and in four salts with nearly degenerate d orbitals Fe's Mössbauer splittings were mostly 1.6 to 3 times too large."}, "notes": ["The gradients are for atoms at rest. Vzz is the tensor's principal value of largest size. A coupling is the size of eQVzz/h, for the isotope's tabulated quadrupole moment Q (Stone, IAEA, INDC(NDS)-0833, 2021). A site's number counts its element's sites in the structure's order. The gradients are calculated with harder PAW data than usual, which can change the gradients at elements other than Re by about a tenth.", "Spin–orbit coupling is left out, which can move the gradients at and beside Re. In our tests it moved some heavy elements' by next to nothing, and Bi's in Bi₂Se₃ by over half.", "The gradients are those of the magnetic state, whose order, uneven filling of the orbitals or slight distortion can give a site a gradient or an asymmetry that the structure's symmetry forbids. Where it makes a site's atoms differ, the largest is given. An NQR line leaves out the hyperfine field of that order, which would split it.", "The remaining notes are on the crystal's structure and ground state.", "Without a U, the gap in r²SCAN+rVV10 of a compound with moments on an open d shell can be several times too narrow.", "The magnetic orders were compared without spin–orbit coupling, which is strong on Re, and can change which is lowest.", "r²SCAN+rVV10 can choose the wrong magnetic order, or give one to a crystal that really has none."], "caution": "Some of these results are doubtful; see the notes after them.", "structure": {"cell": {"a": 9.196, "b": 8.463, "c": 4.797}, "sites": [["Re", "4c", 0.1275, 0.25, 0.0876], ["F", "4c", 0.0073, 0.25, 0.7793], ["F", "4c", 0.248, 0.25, 0.3964], ["F", "8d", 0.0139, 0.0941, 0.2389], ["F", "8d", 0.2413, 0.0938, 0.9386]], "relaxed_in": "r²SCAN+rVV10", "starting_structure": "a calculated one from the Materials Cloud three-dimensional crystals database, as copied in the data set Massive Atomic Diversity"}, "values": {"sites": {"Re": {"Vzz_1e21_V_per_m2": -30.9, "asymmetry": 0.81, "Vzz_axis": "at 57° to its shortest bond (to F)", "isotope": "187Re", "quadrupole_coupling_size_MHz": 1450, "highest_NQR_line_MHz": 396}, "F1": {"Vzz_1e21_V_per_m2": 8.7, "asymmetry": 0.91}, "F2": {"Vzz_1e21_V_per_m2": 8.67, "asymmetry": 0.85}, "F3": {"Vzz_1e21_V_per_m2": 7.54, "asymmetry": 0.65}, "F4": {"Vzz_1e21_V_per_m2": 7.55, "asymmetry": 0.67}}}, "ground_state": {"method": "r²SCAN+rVV10", "program": "dft", "energy_above_hull_meV_per_atom": 0, "magnetic_order": "ferromagnetic", "kind_of_order_is_decided_in_this_method": false}, "notes_on_the_results": {"notes": ["By Löwdin's projections, Re's d orbitals hold 4.22 electrons, and dxy + dx²−y² − (dxz + dyz)/2 − dz² is −0.45, with z along the axis of Vzz. These counts move charge from anions to cations, so they compare only between sites with like neighbours, and to about 0.03 electron. A positive imbalance makes Vzz more positive, but uneven p orbitals, which aren't counted, often outweigh it.", "Where the asymmetry is near 1, Vzz's sign and axis say little.", "The remaining notes are on the crystal's structure and ground state.", "The magnetic order is undecided, since the lowest states are too close to rank with confidence.", "The gap depends on the order: in r²SCAN+rVV10 and on the same k-points, another state, with opposed spins and no net moment, has a gap that is 0.06 eV wider."]}, "run_times": {"this_property": ["r²SCAN+rVV10 single point with electric field gradients (28 atoms, 120 k-points, spin-polarised, 800 eV cutoff): 97 s on 16 vCPUs (Intel Xeon).", "r²SCAN+rVV10 single point (28 atoms, 120 k-points, spin-polarised): 61 s on 16 vCPUs (AMD EPYC).", "Together these used 42 vCPU-minutes."]}}